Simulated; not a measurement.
{"formula": "KNp(AsO4)2", "space_group": "C2/m", "property": "magnetic ground state among collinear orders", "method": {"name": "r²SCAN+U (U = 1 eV on Np)", "program": "dft", "known_error": "Our tests don't give its error for the magnetic order of a compound of Np or Pu, and it can choose the wrong order, or give one to a crystal that really has none."}, "notes": ["The moments are spins alone, and a site's is that within a sphere whose radius is about 0.4 of its atom's shortest bond.", "A label such as O1 counts that element's sites, in the structure's order.", "The values with spin–orbit coupling rest on a further run, with no atom moved and the spins started along c. All the others leave it out. A small change in an actinide's spin doesn't show that the coupling matters little.", "The moments on neptunium are the spins alone, without the orbital moment, which opposes the spin and is usually as large or larger. The real moments on neptunium, and their order, may be quite different, or they may vanish.", "With spin–orbit coupling a gap in r²SCAN+U is usually too narrow, so it needn't be nearer the real one than the gap without."], "caution": "Some of these results are doubtful; see the notes after them.", "values": {"magnetic_order": "ferromagnetic", "kind_of_order_is_decided_in_this_method": false, "net_moment_μB_per_formula_unit": 2.0, "magnetisation_T": 0.11, "site_moments_μB": {"Np": 1.81, "O1": -0.06}, "with_spin_orbit": {"sizes_of_spin_moments_μB": {"Np": 1.67}, "net_spin_moment_μB_per_formula_unit": 1.87}, "without_it_on_the_same_k_points": {"sizes_of_spin_moments_μB": {"Np": 1.81}, "net_spin_moment_μB_per_formula_unit": 2.0}, "list_of_orders": [{"order": "spins opposed in none of the Np–Np pairs at 5.25 Å and all at 8.17 Å", "energy_meV_per_magnetic_atom": 0.0}, {"order": "parallel spins", "energy_meV_per_magnetic_atom": 0}, {"order": "spins opposed in 1/4 of the Np–Np pairs at 5.25 Å and all at 8.17 Å", "energy_meV_per_magnetic_atom": 1.1}, {"order": "spins opposed in half of the Np–Np pairs at 5.25 Å and none at 8.17 Å", "energy_meV_per_magnetic_atom": 2.1}, {"order": "spins opposed in all of the Np–Np pairs at 5.25 Å and all at 8.17 Å", "energy_meV_per_magnetic_atom": 4.3}]}, "structure": {"cell": {"a": 8.779, "b": 5.764, "c": 8.171, "beta": 94.49}, "sites": [["K", "2a", 0, 0, 0], ["Np", "2c", 0, 0, 0.5], ["As", "4i", 0.3696, 0, 0.7266], ["O", "4i", 0.2324, 0, 0.5597], ["O", "4i", 0.3013, 0, 0.9056], ["O", "8j", 0.0233, 0.2615, 0.3107]], "relaxed_in": "r²SCAN+U (U = 1 eV on Np)", "starting_structure": "a calculated one from the Alexandria database"}, "ground_state": {"method": "r²SCAN+U", "program": "dft", "energy_above_hull_meV_per_atom": 17}, "notes_on_the_results": {"notes": ["By their coarse meshes of k-points, the list's energies can be several meV off.", "The crystal's relaxation moved far from the starting structure.", "The crystal's relaxation began in space group P-3m1 with 12 atoms in the primitive cell, and didn't keep that symmetry.", "The magnetic order is undecided, since the lowest states are too close to rank with confidence. One of them has opposed spins and no net moment, and the values are for another.", "This is the lowest state found from 12 collinear starts. The list's distances and energies, per Np, are from rougher runs with fewer k-points, on the structure relaxed from parallel spins. With the full k-points, and relaxed only where that promised a gain, the best other state lies within 0.1 meV per Np of it. In the rougher runs, an opposed order at +2.1 meV per Np has a gap in r²SCAN+U that is 0.21 eV wider than parallel spins'. The list leaves out further states, from +2.2 up.", "The electrons with a U may settle in several states, and this is the lowest that a search found in this cell. The orbitals with a U have less symmetry than the starting structure, and the atoms were free to follow. An order of f orbitals can distort a crystal far more here than it really does."]}}